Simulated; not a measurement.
{"formula": "BaPd4Ag2", "space_group": "I4/mmm", "property": "orbital make-up of the electronic states", "method": {"name": "r²SCAN, with Löwdin's projections of the states", "program": "our DFT code", "known_error": "In our tests on 61 crystals, our DFT code and VASP agreed within 0.05 eV on a centre and 1 point on a share nine times in ten, but another choice of orbitals often changes a share by 10 to 60% of itself, and typically moves a centre by 0.1 eV, or by 0.3 for an early metal's d and 0.7 for a metal's p."}, "notes": ["Our DFT code projects the states on free atoms' orbitals, made orthogonal by Löwdin's method, and our own script averages over energy, so counts and shares are approximate.", "A shell's centre is the mean energy of the middle 80% of its filled states, over all its element's atoms, and its marks are the means around their 10% and 90% points. Its count includes its share of the bonds, so a formally empty shell has one too.", "Energies are from the Fermi level, and states are counted down to −12 eV, or −17 for Ba 5p. A shell may have gaps between its marks, so its centre is a mean and needn't be a level. Weight in a distant band can pull a mark far out, and the centre too.", "Densities of states are of both spins, and are converged to about 5%, except beside narrow peaks and in dips. Those at the Fermi level are averaged over about 0.1 eV, so beside a steep edge they take in its tail.", "The rest of the states lies in shells that aren't named, such as most elements' outer s, or in no orbital, as between the atoms. Most metals' empty p shells aren't projected on, so their neighbours' counts and shares take in part of that weight.", "The empty d shell of Ba is projected on for the shares, and not for the counts.", "The d shell of Ba is wide enough to take in part of the neighbours' states, so its weight at the Fermi level can be too high.", "These states are calculated without spin–orbit coupling, which would split Ba 5p."], "values": {"filled_shells": {"Ba 5p": {"electrons_per_atom": 5.9, "centre_eV": -12.8, "lower_mark_eV": -12.9, "upper_mark_eV": -11.2}, "Pd 4d": {"electrons_per_atom": 9.6, "centre_eV": -2.04, "lower_mark_eV": -3.7, "upper_mark_eV": -0.7}, "Ag 4d": {"electrons_per_atom": 9.8, "centre_eV": -4.38, "lower_mark_eV": -5.3, "upper_mark_eV": -2.4}}, "states_at_the_fermi_level_per_eV_per_atom": 0.35, "mean_states_per_eV_per_atom_in_ranges_from_the_fermi_level": {"−1.5 to 0 eV": 1.39, "−0.3 to 0 eV": 0.39, "0 to 0.3 eV": 0.31, "0 to 1.5 eV": 0.3}, "shares_at_the_fermi_level_percent": {"Pd 4d": 43, "Ba 5d": 14, "Ag 4d": 4, "the rest": 39}, "states_at_the_fermi_level_per_eV_per_atom_of_its_element": {"Ba 5d": 0.34, "Pd 4d": 0.27, "Ag 4d": 0.046}}, "structure": {"cell": {"a": 6.989, "c": 5.449}, "sites": [["Ba", "2a", 0, 0, 0], ["Pd", "8h", 0.303, 0.303, 0], ["Ag", "4d", 0, 0.5, 0.25]], "relaxed_in": "r²SCAN", "starting_structure": "a calculated one from the Alexandria database"}, "ground_state": {"method": "r²SCAN", "program": "our DFT code", "energy_above_hull_meV_per_atom": 89, "magnetic_order": "none"}, "notes_on_the_results": {"notes": ["Within 1.5 eV of the Fermi level the density of states, per eV and atom and averaged over about 0.1 eV, is highest (2.18) at −1.30 eV. Within 1.5 eV of the Fermi level it is lowest (0.22) at +1.05 eV."]}, "run_times": {"this_property": ["Our DFT code, r²SCAN single point with density of states, 2 runs (7 atoms, 8×8×8 k-mesh, 15×15×15 k-mesh for the density of states): 13 to 15 s each on 16 vCPUs (AMD EPYC).", "Of these, the runs added for the analysis of the shells (methods run: r²SCAN) used 4.0 vCPU-minutes.", "Of these, the runs added for the analysis of the Fermi level (methods run: r²SCAN) used 3.5 vCPU-minutes.", "A calculation may also rest on runs that weren't added for it."]}}